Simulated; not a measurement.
{"formula": "NaBO2", "space_group": "R-3c", "property": "electric field gradients and quadrupole couplings", "method": {"name": "r²SCAN", "program": "dft", "known_error": "In our tests on 74 crystals, 83 quadrupole couplings of various elements lay typically 10% from the measured ones, and within 25% four times in five, though small ones can be far off."}, "notes": ["The gradients are for atoms at rest. Vzz is the tensor's principal value of largest size. A coupling is the size of eQVzz/h, for the isotope's tabulated quadrupole moment Q (Stone, IAEA, INDC(NDS)-0833, 2021). A site's number counts its element's sites in the structure's order.", "The remaining notes are on the crystal's structure and ground state.", "The gap in r²SCAN is typically 20 to 30% too narrow, by our tests."], "structure": {"cell": {"a": 11.861, "c": 6.346}, "sites": [["Na", "18e", 0.4376, 0, 0.25], ["B", "18e", 0.1213, 0, 0.25], ["O", "18e", 0.2315, 0, 0.25], ["O", "18e", 0.8834, 0, 0.25]], "relaxed_in": "r²SCAN", "starting_structure": "a calculated one from the Materials Project"}, "values": {"sites": {"Na": {"Vzz_1e21_V_per_m2": 0.52, "asymmetry": 0.08, "isotope": "23Na", "quadrupole_coupling_size_MHz": 1.31, "highest_NQR_line_MHz": 0.654}, "B": {"Vzz_1e21_V_per_m2": 2.43, "asymmetry": 0.79, "Vzz_axis": "along c", "isotope": "11B", "quadrupole_coupling_size_MHz": 2.39, "highest_NQR_line_MHz": 1.31}, "O1": {"Vzz_1e21_V_per_m2": -6.4, "asymmetry": 0.1, "isotope": "17O", "quadrupole_coupling_size_MHz": 3.96, "highest_NQR_line_MHz": 1.19}, "O2": {"Vzz_1e21_V_per_m2": 7.66, "asymmetry": 0.34, "isotope": "17O", "quadrupole_coupling_size_MHz": 4.74, "highest_NQR_line_MHz": 1.39}}}, "ground_state": {"method": "r²SCAN", "program": "dft", "energy_above_hull_meV_per_atom": 0, "magnetic_order": "none"}, "notes_on_the_results": {"notes": ["By Löwdin's projections, B's p orbital along the axis of Vzz holds 0.57 electrons, and the two across it 0.63 each on average. These counts move charge from anions to cations, so they compare only between sites with like neighbours, and to about 0.03 electron. In our tests an imbalance of under 0.2 electron followed the gradient poorly."]}, "run_times": {"this_property": ["r²SCAN single point with electric field gradients (24 atoms, 175 k-points): 13 s on 4 vCPUs (AMD EPYC).", "r²SCAN single point (24 atoms, 175 k-points): 20 s on 4 vCPUs (AMD EPYC).", "Together these used 2.2 vCPU-minutes."]}}